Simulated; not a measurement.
{"formula": "MgS", "space_group": "P6_3mc", "property": "Seebeck coefficient against doping and temperature", "of": {"carriers": "electrons"}, "method": {"name": "Boltzmann equation at a constant relaxation time, on HSE06's bands with spin–orbit coupling, as our own script fitted them to its levels and r²SCAN's", "program": "The DFT code and BoltzTraP2 26.3.1", "known_error": "In our only tests with gaps over 1 eV in r²SCAN, on three oxides and TiCoSb, whose gaps reach 2.2 eV, it fell short of all 14 measured coefficients, typically by a third. Our checks add no k-points between the lines that a note describes, so a value can occasionally be off by several times what they show, above all where many bands cross near an edge, as in a supercell."}, "notes": ["Each mass is that of one parabolic band with as many electrons and the same conductivity or Seebeck coefficient.", "The values without an axis are for grains of all orientations side by side.", "While one sign of carrier conducts, the coefficient depends on how the relaxation time changes with energy, and not on its length. The second set of values has scattering in proportion to the density of states, which in doped crystals missed measurements by more, nearly always falling short, and sometimes had the wrong sign.", "Doping only moves the Fermi level in the static crystal's bands, which is crude at 10²¹ per cm³. Phonon drag and polarons are left out, and whether the crystal can be so doped or so heated isn't calculated.", "The remaining notes are on the crystal's structure and ground state.", "The gap in r²SCAN is typically 20 to 30% too narrow, by our tests."], "values": {"net_doping_per_cm3": [1e+18, 1e+19, 1e+20, 1e+21], "seebeck_coefficient_microvolt_per_K": {"300 K": [-325, -145, -39, null], "600 K": [-415, -224, -76, null], "900 K": [-471, -277, -115, null]}, "seebeck_coefficient_with_scattering_by_density_of_states_microvolt_per_K": {"300 K": [-280, -108, -22, null], "600 K": [-366, -178, -44, null], "900 K": [-417, -224, -64, null]}, "seebeck_coefficient_by_axis_microvolt_per_K": {"a": {"300 K": [-325, -145, -39, null], "600 K": [-415, -224, -76, null], "900 K": [-471, -277, -117, null]}, "c": {"300 K": [-325, -145, null, null], "600 K": [-415, -224, null, null], "900 K": [-470, null, null, null]}}, "conductivity_over_relaxation_time_1e18_per_ohm_m_s": {"300 K": [0.1, 1.0, 9.2, null], "600 K": [0.099, 0.98, 9.0, null], "900 K": [0.095, 0.95, 8.7, null]}, "conductivity_over_relaxation_time_by_axis_1e18_per_ohm_m_s": {"a": {"300 K": [0.1, 1.0, 9.1, null], "600 K": [0.099, 0.98, 8.9, null], "900 K": [0.095, 0.94, 8.7, null]}, "c": {"300 K": [0.1, 1.0, null, null], "600 K": [0.1, 0.99, null, null], "900 K": [0.097, null, null, null]}}, "fermi_level_above_the_conduction_band_bottom_eV": {"300 K": [-0.03, 0.05, 0.27, null], "600 K": [-0.12, 0.02, 0.26, null], "900 K": [-0.23, -0.04, 0.24, null]}, "conductivity_mass_in_electron_masses": {"300 K": [0.27, 0.28, 0.31, null], "600 K": [0.28, 0.29, 0.31, null], "900 K": [0.3, 0.3, 0.32, null]}, "seebeck_mass_in_electron_masses": {"300 K": [0.27, 0.27, 0.28, null], "600 K": [0.27, 0.27, 0.28, null], "900 K": [0.28, 0.28, 0.31, null]}, "highest_power_factor_over_relaxation_time_1e10_W_per_m_K2_s": {"300 K": 2.1, "600 K": 6.1, "900 K": 19}, "doping_at_that_power_factor_per_cm3": {"300 K": 1e+19, "600 K": 3e+20, "900 K": 4e+20}, "seebeck_coefficient_at_that_power_factor_microvolt_per_K": {"300 K": -134, "600 K": -52, "900 K": -88}, "with_a_coefficient_of_at_least_100_microvolt_per_K": {"highest_power_factor_over_relaxation_time_1e10_W_per_m_K2_s": {"600 K": 5.9, "900 K": 12}, "doping_at_that_power_factor_per_cm3": {"600 K": 4e+19, "900 K": 1e+20}, "seebeck_coefficient_at_that_power_factor_microvolt_per_K": {"600 K": -130, "900 K": -100}}, "gap_of_these_bands_eV": 4.51}, "structure": {"cell": {"a": 4.011, "c": 19.543}, "sites": [["Mg", "2a", 0, 0, 0], ["Mg", "2b", "1/3", "2/3", 0.166], ["Mg", "2b", "1/3", "2/3", 0.833], ["S", "2a", 0, 0, 0.1253], ["S", "2b", "1/3", "2/3", 0.2916], ["S", "2b", "1/3", "2/3", 0.9586]], "relaxed_in": "r²SCAN", "starting_structure": "a calculated one from the Alexandria database"}, "ground_state": {"method": "r²SCAN", "program": "dft", "energy_above_hull_meV_per_atom": 29, "magnetic_order": "none"}, "notes_on_the_results": {"notes": ["The bands are r²SCAN's, corrected by a fit to HSE06's own levels at 40 k-points. Near the edges the fit misses a point that is left out of it by about 1 meV, on average.", "The bands have a gap of 4.51 eV, against a gap of 4.12 eV in r²SCAN with spin–orbit coupling.", "The sums count the calculated bands' states within 1.2 eV of the band edges, with BoltzTraP2's limit on the Fermi function's argument (fd._FD_XMAX) set to 60. For the second set, our script finds the mean squared velocity at each energy in bins of 0.005 meV, on up to eight randomly shifted k-meshes.", "BoltzTraP2 interpolated the bands from 180 k-points that symmetry leaves distinct, and misses further points near the edges by about 2 meV. The crystal's lattice planes lie up to 19.5 Å apart, so each k-point near a band edge was put on a line of 16 across the zone, at right angles to those planes. As a check, the sums were repeated with lines of half as many, and with a Fourier series that is smoother from one line to the next, each time with other random shifts. That changes the given tables of Seebeck coefficients and conductivities by 5% or less, with a coefficient's size taken as at least 86 μV/K and at most 500. Any that it changes by over 5%, or doesn't give, is null, as is an axis's coefficient wherever its conductivity is. So is any mass or power factor that rests on one, or itself changes by over 10%, or whose best doping isn't settled.", "A Seebeck coefficient is also null where the Fermi level would lie over 0.5 eV beyond the gap, which wasn't calculated.", "The highest power factor is sought among the dopings of 10¹⁷ to 10²¹ per cm³ that give the coefficient the carriers' own sign, and leave the Fermi level within 0.5 eV of the gap. At 600 and 900 K it is still rising at one of those limits. At 600 and 900 K its coefficient is under 100 μV/K in size, so the carriers' own conduction of heat would leave a poor thermoelectric.", "The remaining notes are on the crystal's structure and ground state.", "The crystal lies 29 meV per atom above another structure of this formula, a measured one (COD 9008672) in space group Fm-3m."]}, "run_times": {"this_property": ["r²SCAN+SOC single point with band energies, 4 runs (12 atoms, 72 k-points): from 8 s (bands at 21 k-points) to 27 s (bands at 42 k-points) on 16 vCPUs, summing to 63 s.", "Gaussian-process model of a hybrid's correction to the bands, 3 runs: 1 to 2 s each on 4 vCPUs (AMD EPYC), summing to 4 s.", "HSE06+SOC single point with band energies, 2 runs (12 atoms, 16 k-points, light settings): 5.4 min (bands at 16 k-points) and 7.8 min (bands at 20 k-points) on 16 vCPUs (Intel Xeon).", "r²SCAN+SOC single point with band energies (12 atoms, 72 k-points, bands at 130 k-points): 49 s on 16 vCPUs (Intel Xeon).", "BoltzTraP2, band interpolation and Boltzmann transport, 3 runs (12 atoms, 36 bands): from 35 s (100 irreducible k-points) to 72 s (180 irreducible k-points) on 4 vCPUs (AMD EPYC), summing to 2.9 min.", "Together these used 4.2 vCPU-hours."]}}